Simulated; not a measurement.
{"formula": "FeCo4Ir15", "space_group": "P4/mmm", "property": "orbital make-up of the electronic states", "method": {"name": "r²SCAN, with Löwdin's projections of the states", "program": "our DFT code", "known_error": "In our tests on 61 crystals, our DFT code and VASP agreed within 0.05 eV on a centre and 1 point on a share nine times in ten, but another choice of orbitals often changes a share by 10 to 60% of itself, and typically moves a centre by 0.1 eV, or by 0.3 for an early metal's d and 0.7 for a metal's p."}, "notes": ["Our DFT code projects the states on free atoms' orbitals, made orthogonal by Löwdin's method, and our own script averages over energy, so counts and shares are approximate.", "A shell's centre is the mean energy of the middle 80% of its filled states, over all its element's atoms, and its marks are the means around their 10% and 90% points. Its count includes its share of the bonds, so a formally empty shell has one too.", "Energies are from the Fermi level, and states are counted down to −12 eV. A shell may have gaps between its marks, so its centre is a mean and needn't be a level. Weight in a distant band can pull a mark far out, and the centre too.", "Densities of states are of both spins, and are converged to about 5%, except beside narrow peaks and in dips. Those at the Fermi level are averaged over about 0.1 eV, so beside a steep edge they take in its tail.", "The rest of the states lies in shells that aren't named, such as most elements' outer s, or in no orbital, as between the atoms. Most metals' empty p shells aren't projected on, so their neighbours' counts and shares take in part of that weight.", "These states are calculated without spin–orbit coupling, which would split Ir 5d.", "The remaining notes are on the crystal's structure and ground state.", "r²SCAN puts the magnetic metals Cr, Fe and Co too low in energy beside many of their compounds, so one that has been made can seem unstable, most of all where that element is among its competing phases.", "r²SCAN can give a metal moments that are too large, or that the real one lacks, and can choose the wrong order."], "structure": {"cell": {"a": 3.795, "c": 18.873}, "sites": [["Fe", "1a", 0, 0, 0], ["Co", "2g", 0, 0, 0.2002], ["Co", "2g", 0, 0, 0.4003], ["Ir", "1c", 0.5, 0.5, 0], ["Ir", "2e", 0, 0.5, 0.5], ["Ir", "2h", 0.5, 0.5, 0.2006], ["Ir", "2h", 0.5, 0.5, 0.4002], ["Ir", "4i", 0, 0.5, 0.1008], ["Ir", "4i", 0, 0.5, 0.3004]], "relaxed_in": "r²SCAN", "starting_structure": "a calculated one from the Alexandria database"}, "values": {"filled_shells": {"Fe 3d": {"electrons_per_atom": 6.5, "centre_eV": -3.65, "lower_mark_eV": -6.0, "upper_mark_eV": -1.1}, "Co 3d": {"electrons_per_atom": 7.6, "centre_eV": -2.9, "lower_mark_eV": -5.4, "upper_mark_eV": -0.7}, "Ir 5d": {"electrons_per_atom": 7.9, "centre_eV": -3.63, "lower_mark_eV": -6.5, "upper_mark_eV": -0.7}}, "states_at_the_fermi_level_per_eV_per_atom": 0.89, "mean_states_per_eV_per_atom_in_ranges_from_the_fermi_level": {"−1.5 to 0 eV": 1.17, "−0.3 to 0 eV": 1.05, "0 to 0.3 eV": 0.83, "0 to 1.5 eV": 0.98}, "shares_at_the_fermi_level_percent": {"Ir 5d": 70, "Co 3d": 20, "Fe 3d": 3, "the rest": 8}, "states_at_the_fermi_level_per_eV_per_atom_of_its_element": {"Fe 3d": 0.51, "Co 3d": 0.89, "Ir 5d": 0.83}}, "ground_state": {"method": "r²SCAN", "program": "our DFT code", "energy_above_hull_meV_per_atom": 44, "magnetic_order": "antiferromagnetic"}, "notes_on_the_results": {"notes": ["Within 1.5 eV of the Fermi level the density of states, per eV and atom and averaged over about 0.1 eV, is highest (1.38) at −1.25 eV. Within 1.5 eV of the Fermi level it is lowest (0.81) at +0.15 eV."]}, "run_times": {"this_property": ["Our DFT code, r²SCAN single point with density of states (40 atoms, 147 k-points, 576-point k-mesh for the density of states, spin-polarised): 16 min on 16 vCPUs (Intel Xeon)."]}}